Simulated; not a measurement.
{"material": "amorphous SiO₂/largely crystalline HfO₂ with an oxide layer of 75% Nb and 25% Be", "family": "dipole layers between amorphous silica and largely crystalline hafnia", "design": {"dopant": "Nb", "codopant": "Be", "share": 25}, "added_cations_1e14_per_cm2": {"Be": 1.81, "Nb": 5.44}, "method": "Learned potentials made this structure. NEP89 quenched the two films, and PET-MAD relaxed them, and then, with every mass set to 25 u, melted the middle of the stack at 5000 K, held it at 3200 K for 4.5 ps, cooled it to 1400 K in 9 ps and then to 100 K, and relaxed it. r²SCAN at 500 eV (PAW, Γ point, dipole correction) then relaxed it for up to 12 steps, towards 0.12 eV/Å. Atoms tagged 0 stayed where the potentials put them, and those tagged 2 moved as one body. The undoped stacks' and crystalline oxides' values were calculated beforehand in the DFT code, with the same PAW files. A threshold shift is the vacuum step of a blank, which is the same stack with a layer of HfO₂, less this stack's.", "check_against_measurements": "This method missed its check: for six elements, differences between mean shifts were 0.32 V off, where 0.25 was allowed and predicting no change gives 0.44. That supports a large change's direction, and not its size. The other quantities are unchecked. No measured shift was compared for Be. No measured shift was compared for Nb.", "limits": "There is no silicon channel, gate metal or fixed charge, and the layer was put at the interface by hand. The potentials have no explicit long-range electrostatics. PET-MAD's energies favour large dipoles more than r²SCAN's do, so it probably exaggerates differences between layers. The slab's free faces can set its gap. The melt's height is fixed by an assumed volume for each oxide, which the added thickness mostly repeats.", "note": "This is one small glass. Its step scatters from glass to glass by 0.6 to 1.2 V, depending on the layer, so only the mean of many is a prediction. A state's shares are as the DFT code divides it among the atoms, and another division would give other shares.", "zero_of_the_shifts": "The blank only adds HfO₂ to HfO₂, which should shift nothing, yet its vacuum step lies 0.26 ± 0.05 V from that of the stack with no layer, for an unknown cause. So the zero of these shifts is unsure by about that much, and those from the blank were mostly more negative than the measured ones. This layer's mean shift is negative from the blank and positive from the stack with no layer, so the calculation doesn't show which way it moves a threshold.", "threshold_shift_of_all_cells_V": {"mean": -0.161, "standard_error": 0.064, "cells": 128, "mean_from_the_stack_with_no_layer": 0.104}, "r2SCAN": {"vacuum_step_hafnia_less_silica_eV": -2.596, "slab_gap_eV": 2.936, "highest_filled_state_shares": {"O": 0.94, "Si": 0.03, "Hf": 0.01, "Nb": 0.0, "Be": 0.02}, "lowest_empty_state_shares": {"O": 0.3, "Si": 0.0, "Hf": 0.04, "Nb": 0.65, "Be": 0.0}, "threshold_shift_V": 1.426, "largest_force_left_eV_per_angstrom": 0.056, "dopants": {"Be": {"effective_coordination_number": 2.95, "oxygen_bond_angstrom": 1.518, "share_of_its_oxygens_on_Si": 0.5, "share_of_its_oxygens_on_Hf": 0.83}, "Nb": {"effective_coordination_number": 4.54, "oxygen_bond_angstrom": 1.912, "share_of_its_oxygens_on_Si": 0.14, "share_of_its_oxygens_on_Hf": 0.59}}, "Si_O_Si_bridges": 43, "oxygens_on_one_Si": 10, "O_O_bonds": 0}, "structure_from_the_learned_potentials": {"cell_angstrom": [10.5, 10.5, 29.0], "elements": "O O O O O Si Si O O O O O O O Si O O Si O O O Si Si Si Si O O Si O O O Si O Si O O O O O O O Si O O O Si O Si O O Si Si O O Si O Si O O Si Si O O O Si O Si O O Si O Si Hf Hf Hf Hf Hf O O O O Hf O O Hf O Hf Hf Hf O O O O Hf O Hf O O O O O O O O O O O O O O O Hf Hf O Hf O Hf O O O Hf O Hf O O O O Hf O Hf O Hf Hf Hf O O O O O O O O O Hf Nb O O O Be O O O O O O Nb O Nb Be O O Nb O O Nb Nb O O O", "tags": "1110111100111110000111101000101100000110110110000100000100101100011000012121212121222121221112221112222122112112122122121111221111112122122122111111111111111111111111111", "positions_angstrom": [[5.761, 3.358, 16.289], [2.391, 7.903, 10.585], [2.156, 4.696, 9.998], [6.349, 4.383, 5.686], [7.064, 8.935, 9.268], [3.243, 7.717, 11.978], [1.524, 3.795, 11.205], [2.517, 6.587, 12.958], [3.03, 7.819, 6.039], [0.044, 4.913, 8.417], [10.274, 0.267, 9.903], [7.879, 3.768, 11.946], [8.45, 9.842, 11.546], [9.406, 6.926, 15.738], [2.624, 3.524, 19.035], [4.617, 9.996, 6.207], [5.6, 1.878, 5.693], [1.66, 4.864, 8.473], [2.139, 3.711, 7.441], [3.232, 8.995, 12.945], [7.398, 7.403, 11.353], [6.329, 3.604, 11.471], [2.476, 8.974, 9.361], [7.954, 4.515, 5.951], [6.032, 6.617, 10.868], [3.749, 8.804, 8.388], [10.024, 2.492, 7.372], [2.183, 3.877, 5.82], [6.368, 2.954, 9.963], [4.959, 3.397, 7.766], [0.542, 10.214, 12.372], [9.211, 3.182, 11.288], [3.728, 3.622, 5.39], [8.817, 10.15, 6.087], [9.662, 0.844, 5.355], [1.021, 2.878, 5.225], [1.15, 9.013, 8.385], [5.814, 5.136, 11.412], [6.192, 6.537, 9.239], [2.187, 6.271, 7.878], [10.474, 4.178, 11.451], [2.885, 1.313, 10.751], [5.723, 0.973, 8.165], [9.5, 8.325, 9.747], [2.612, 10.398, 10.084], [6.803, 7.678, 8.238], [1.872, 5.429, 5.411], [10.202, 9.527, 8.869], [5.679, 7.827, 7.069], [8.524, 3.908, 16.086], [5.149, 3.364, 6.138], [10.038, 2.383, 5.744], [9.385, 9.998, 7.588], [8.171, 4.303, 7.566], [5.798, 0.552, 6.583], [4.003, 2.05, 9.871], [9.48, 3.697, 8.314], [8.848, 3.365, 5.204], [9.455, 1.739, 11.956], [4.233, 8.568, 6.873], [8.09, 8.627, 10.532], [9.059, 3.027, 9.687], [7.244, 10.468, 6.203], [8.555, 5.945, 5.434], [9.135, 7.288, 6.153], [1.576, 2.261, 10.687], [5.287, 2.335, 8.952], [8.223, 7.359, 7.512], [0.26, 7.228, 6.331], [1.817, 6.752, 6.367], [8.934, 8.699, 5.352], [9.821, 0.256, 11.469], [1.012, 1.388, 23.359], [5.65, 4.739, 19.705], [3.606, 3.138, 22.274], [0.022, 8.464, 19.681], [8.855, 6.638, 22.251], [4.157, 0.816, 18.011], [2.49, 4.887, 21.979], [9.102, 6.549, 20.139], [7.735, 4.889, 21.966], [1.974, 10.321, 13.673], [4.977, 3.142, 23.748], [7.419, 10.133, 23.784], [6.271, 1.387, 23.37], [9.1, 10.171, 20.007], [3.607, 6.64, 22.272], [7.46, 2.878, 17.48], [8.853, 10.138, 22.25], [2.164, 3.136, 23.796], [6.27, 2.752, 19.304], [3.093, 3.084, 17.535], [4.597, 5.164, 18.079], [6.272, 4.888, 23.368], [10.222, 3.138, 23.726], [1.016, 4.886, 23.361], [0.503, 3.421, 16.576], [1.157, 10.152, 19.774], [1.285, 2.904, 19.667], [5.017, 1.394, 21.789], [5.017, 8.388, 21.788], [7.42, 6.638, 23.782], [2.162, 6.639, 23.788], [4.013, 8.324, 17.9], [7.736, 8.388, 21.964], [10.264, 1.392, 21.77], [2.07, 5.031, 18.91], [9.341, 3.234, 20.128], [10.264, 8.392, 21.771], [4.633, 1.31, 14.497], [1.181, 1.538, 14.576], [6.273, 8.386, 23.366], [7.89, 6.625, 18.332], [7.42, 3.139, 23.784], [1.016, 8.389, 23.359], [1.133, 6.854, 19.999], [3.605, 10.141, 22.271], [4.976, 10.141, 23.743], [3.836, 6.729, 20.162], [2.161, 10.139, 23.792], [2.52, 10.022, 18.201], [0.837, 9.026, 14.84], [5.171, 1.149, 19.681], [6.422, 10.151, 19.724], [10.223, 6.639, 23.726], [4.976, 6.64, 23.748], [1.122, 1.07, 17.742], [5.188, 8.348, 19.656], [7.327, 4.678, 18.501], [4.897, 0.339, 16.056], [9.115, 8.305, 18.209], [0.008, 4.96, 19.687], [8.853, 3.139, 22.251], [10.34, 1.426, 19.577], [2.488, 1.391, 21.976], [10.264, 4.887, 21.773], [8.853, 1.511, 18.177], [2.491, 8.392, 21.978], [5.014, 4.893, 21.788], [1.077, 8.602, 17.69], [10.22, 10.144, 23.725], [7.735, 1.388, 21.973], [6.559, 8.413, 17.993], [7.934, 10.104, 18.162], [10.262, 8.57, 16.222], [6.409, 6.647, 19.798], [6.635, 0.895, 17.119], [6.763, 6.456, 16.544], [4.473, 1.827, 13.071], [2.914, 3.701, 15.138], [4.265, 6.112, 15.556], [5.432, 2.762, 12.445], [4.75, 7.411, 11.472], [3.794, 9.971, 20.097], [0.064, 4.832, 14.041], [5.259, 7.494, 16.515], [9.765, 5.512, 17.907], [1.691, 2.118, 16.2], [2.494, 6.359, 19.554], [3.865, 3.236, 20.066], [5.424, 8.96, 15.444], [4.272, 4.36, 16.376], [2.294, 3.974, 12.601], [2.834, 0.047, 16.084], [1.912, 5.201, 14.08], [9.993, 5.071, 15.903], [1.436, 5.801, 15.837], [3.234, 1.143, 12.339], [8.991, 9.889, 16.319]]}, "structure_after_r2SCAN": {"cell_angstrom": [10.5, 10.5, 29.0], "elements": "O O O O O Si Si O O O O O O O Si O O Si O O O Si Si Si Si O O Si O O O Si O Si O O O O O O O Si O O O Si O Si O O Si Si O O Si O Si O O Si Si O O O Si O Si O O Si O Si Hf Hf Hf Hf Hf O O O O Hf O O Hf O Hf Hf Hf O O O O Hf O Hf O O O O O O O O O O O O O O O Hf Hf O Hf O Hf O O O Hf O Hf O O O O Hf O Hf O Hf Hf Hf O O O O O O O O O Hf Nb O O O Be O O O O O O Nb O Nb Be O O Nb O O Nb Nb O O O", "tags": "1110111100111110000111101000101100000110110110000100000100101100011000012121212121222121221112221112222122112112122122121111221111112122122122111111111111111111111111111", "positions_angstrom": [[6.069, 3.435, 16.184], [2.414, 7.903, 10.563], [2.166, 4.678, 9.991], [6.349, 4.383, 5.686], [7.064, 8.919, 9.292], [3.346, 7.765, 11.897], [1.555, 3.78, 11.198], [2.716, 6.6, 12.887], [3.03, 7.819, 6.039], [0.044, 4.913, 8.417], [10.275, 0.266, 9.905], [7.915, 3.823, 11.917], [8.477, 9.816, 11.558], [9.644, 6.974, 15.702], [2.932, 3.612, 18.924], [4.617, 9.996, 6.207], [5.6, 1.878, 5.693], [1.66, 4.864, 8.473], [2.139, 3.711, 7.441], [3.334, 9.039, 12.864], [7.468, 7.357, 11.338], [6.371, 3.639, 11.434], [2.478, 8.986, 9.347], [7.954, 4.515, 5.951], [6.089, 6.615, 10.834], [3.749, 8.804, 8.388], [10.024, 2.492, 7.372], [2.183, 3.877, 5.82], [6.401, 2.97, 9.941], [4.959, 3.397, 7.766], [0.568, 10.24, 12.368], [9.238, 3.184, 11.292], [3.728, 3.622, 5.39], [8.817, 10.15, 6.087], [9.662, 0.844, 5.355], [1.021, 2.878, 5.225], [1.15, 9.013, 8.385], [5.814, 5.157, 11.411], [6.236, 6.503, 9.216], [2.187, 6.271, 7.878], [10.516, 4.149, 11.498], [2.929, 1.319, 10.732], [5.723, 0.973, 8.165], [9.521, 8.316, 9.743], [2.63, 10.399, 10.092], [6.803, 7.678, 8.238], [1.872, 5.429, 5.411], [10.202, 9.527, 8.869], [5.679, 7.827, 7.069], [8.838, 3.952, 16.019], [5.149, 3.364, 6.138], [10.038, 2.383, 5.744], [9.385, 9.998, 7.588], [8.171, 4.303, 7.566], [5.798, 0.552, 6.583], [4.021, 2.077, 9.856], [9.48, 3.697, 8.314], [8.848, 3.365, 5.204], [9.435, 1.733, 11.964], [4.233, 8.568, 6.873], [8.12, 8.608, 10.53], [9.098, 3.026, 9.698], [7.244, 10.468, 6.203], [8.555, 5.945, 5.434], [9.135, 7.288, 6.153], [1.597, 2.236, 10.719], [5.31, 2.344, 8.94], [8.223, 7.359, 7.512], [0.26, 7.228, 6.331], [1.817, 6.752, 6.367], [8.934, 8.699, 5.352], [9.827, 0.257, 11.467], [1.358, 1.481, 23.242], [5.944, 4.851, 19.571], [3.953, 3.231, 22.157], [0.322, 8.536, 19.57], [9.201, 6.731, 22.134], [4.432, 0.896, 17.908], [2.836, 4.98, 21.861], [9.434, 6.642, 20.03], [8.081, 4.982, 21.849], [2.065, 10.351, 13.58], [5.324, 3.235, 23.63], [7.766, 10.226, 23.667], [6.618, 1.48, 23.253], [9.418, 10.258, 19.897], [3.954, 6.733, 22.154], [7.747, 2.948, 17.384], [9.199, 10.231, 22.133], [2.51, 3.229, 23.678], [6.573, 2.843, 19.208], [3.404, 3.175, 17.431], [4.903, 5.283, 17.931], [6.618, 4.981, 23.25], [10.568, 3.231, 23.609], [1.362, 4.979, 23.244], [0.809, 3.462, 16.508], [1.467, 10.224, 19.703], [1.608, 2.988, 19.575], [5.363, 1.487, 21.672], [5.363, 8.481, 21.67], [7.767, 6.731, 23.665], [2.508, 6.732, 23.67], [4.294, 8.4, 17.796], [8.082, 8.48, 21.846], [10.61, 1.484, 21.652], [2.386, 5.12, 18.797], [9.664, 3.325, 20.01], [10.611, 8.485, 21.654], [4.8, 1.393, 14.47], [1.393, 1.595, 14.506], [6.62, 8.479, 23.249], [8.186, 6.698, 18.202], [7.766, 3.232, 23.667], [1.362, 8.482, 23.241], [1.473, 6.955, 19.894], [3.951, 10.234, 22.153], [5.322, 10.234, 23.625], [4.166, 6.794, 20.045], [2.507, 10.232, 23.674], [2.798, 10.092, 18.116], [1.088, 9.003, 14.776], [5.487, 1.232, 19.555], [6.732, 10.236, 19.621], [10.569, 6.732, 23.608], [5.322, 6.733, 23.63], [1.422, 1.153, 17.679], [5.504, 8.434, 19.533], [7.617, 4.764, 18.383], [5.145, 0.379, 15.972], [9.388, 8.388, 18.118], [0.339, 5.049, 19.575], [9.199, 3.232, 22.134], [10.657, 1.509, 19.451], [2.835, 1.484, 21.859], [10.61, 4.98, 21.656], [9.138, 1.584, 18.076], [2.837, 8.485, 21.86], [5.361, 4.986, 21.671], [1.344, 8.683, 17.606], [10.566, 10.237, 23.607], [8.082, 1.481, 21.855], [6.829, 8.498, 17.871], [8.226, 10.193, 18.051], [10.5, 8.614, 16.162], [6.735, 6.742, 19.691], [6.893, 0.963, 17.037], [7.033, 6.54, 16.434], [4.566, 1.847, 13.032], [3.205, 3.725, 15.034], [4.534, 6.158, 15.406], [5.497, 2.8, 12.424], [4.843, 7.489, 11.378], [4.121, 10.064, 19.995], [0.316, 4.92, 13.98], [5.515, 7.547, 16.396], [10.068, 5.593, 17.825], [1.996, 2.17, 16.096], [2.816, 6.45, 19.431], [4.18, 3.343, 19.948], [5.673, 9.014, 15.333], [4.574, 4.428, 16.251], [2.401, 3.969, 12.553], [3.072, 0.092, 16.022], [2.186, 5.214, 14.012], [10.287, 5.131, 15.824], [1.717, 5.809, 15.792], [3.336, 1.157, 12.312], [9.27, 9.968, 16.217]]}, "run_times": ["melt and quench of 2 cells with the learned potential PET-MAD, 64 runs (169 atoms): 3,645 to 6,798 s each on 4 vCPUs (AMD EPYC).", "r²SCAN relaxation, 128 runs (169 atoms): 113 to 1,267 s each on 16 vCPUs (AMD EPYC, Intel Xeon).", "HSE06 single point, 4 runs (169 atoms): 490 to 841 s each on 16 vCPUs (AMD EPYC, Intel Xeon)."]}